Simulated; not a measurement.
{"material": "amorphous Ge₃₆Se₆₄", "family": "selector and phase-change alloys", "design": {"base": "Se", "second": "Ge", "second_percent": 36, "third": null, "third_percent": 0, "fourth": null, "fourth_percent": 0}, "nominal_atomic_percent": {"Ge": 36.0, "Se": 64.0}, "method": "A learned potential (a NEP) cooled 6 melts of about 100 atoms (starting temperature 1200 K) at 0.7 K/ps, under 0.3 GPa, and another, PET-MAD, annealed them. r²SCAN+rVV10 then relaxed each glass's atoms and volume at 0 K. The melts were cooled under a load, which was chosen to bring six trial glasses near their measured densities. So fast a quench leaves more disorder than a real glass has, and the composition may really crystallise or unmix. VASP then calculated the cells in r²SCAN+rVV10 at one k-point, without spin. A cell counts as relaxed if no force is over 0.15 eV/Å. A learned potential proposes how the ions follow a strain or a field, and directions in which it slides are pinned. That can leave one cell's modulus a fifth too high. The moduli are Voigt's averages, an upper bound. Neighbours are counted within 0.4 Å of the sum of their covalent radii but not across four-membered rings, and their means are over the atoms. The mean bond length averages each kind of bond's median. The formation energy is from the elements' crystals and molecules, whose runs had their own cutoff and k-meshes, with no correction. The electrons' responses are plain r²SCAN's. The spectrum is of independent electrons on a finer mesh, with the empty bands raised by HSE06's shift. Tauc's line is fitted where α is 100,000 to 400,000 per cm. The index is at 1550 nm, from that spectrum alone. The index leaves out the defects' absorption, below the Tauc gap or under 0.25 eV in r²SCAN. A nearly gapless cell's index can be a fifth from the others'.", "check_against_measurements": {"summary": "Against measurements on chalcogenide films and glasses, this method's mean error, and its root-mean-square error in a change, were: density 3% low and 4% (32 cases, and 1 with no value); Young's modulus 14% low and 20% (32 cases); index 7% high and 11% (18 cases); dielectric constant κ 4% high and 24% (8 cases, and 2 with no value); Tauc gap 22% low and 29% (27 cases). Over amorphous materials of all sorts, they were 1% high and 2% for 50 bond lengths, and 1% high and 13% for 53 coordination numbers. Between like materials the Tauc gap did no better than predicting no change. There were too few cases to judge dielectric constant κ. No formation energy or thermal conductivity was compared.", "properties": {"density": {"bar": "met", "least_change_taken_as_resolved": "10%"}, "Young's modulus": {"bar": "missed, with an error in a change of 20%, against a bar of 13% and 44% for predicting no change", "least_change_taken_as_resolved": "22%"}, "refractive index": {"bar": "missed, with an error in a change of 11%, against a bar of 3.5% and 22% for predicting no change", "least_change_taken_as_resolved": "13%"}, "mean bond length": {"bar": "missed, with an error in a change of 2.7% among films, against a bar of 2% and 22% for predicting no change", "least_change_taken_as_resolved": "4%"}, "mean coordination number": {"bar": "missed, with an error in a change of 13% (15% among films), against a bar of 10% and 69% for predicting no change", "least_change_taken_as_resolved": "17%"}}, "failed": {"Tauc gap, between like materials": "an error in a change of 29%, against a bar of 9% and 24% for predicting no change"}}, "remarks": ["Tauc's line is fitted to the cells' mean r²SCAN spectrum of independent electrons, raised by that much, where α is 100,000 to 400,000 cm⁻¹."], "density_g_per_cm3": {"mean": 4.201, "standard_error": 0.019, "cells": 6}, "youngs_modulus_gpa": {"mean": 17.426, "standard_error": 0.67, "cells": 6}, "refractive_index": {"mean": 2.561, "standard_error": 0.03, "cells": 4}, "static_dielectric_constant": {"mean": 9.2, "standard_error": 0.312, "cells": 4}, "tauc_gap_ev": {"mean": 1.451, "standard_error": 0.09, "cells": 4}, "mean_coordination": {"mean": 2.713, "standard_error": 0.008, "cells": 6}, "mean_bond_length_angstrom": {"mean": 2.386, "standard_error": 0.001, "cells": 6}, "formation_energy_ev_per_atom": {"mean": -0.198, "standard_error": 0.002, "cells": 6}, "reuss_lower_bound_on_youngs_modulus_gpa": 15.074, "neighbours": {"Ge": {"Ge": {"number": 0.083, "median_distance_angstrom": 2.54}, "Se": {"number": 3.708, "median_distance_angstrom": 2.384}}, "Se": {"Ge": {"number": 2.086, "median_distance_angstrom": 2.384}, "Se": {"number": 0.021, "median_distance_angstrom": 2.345}}}, "spectrum": {"note": "Near and below the gap it includes the defect states that so fast a quench leaves.", "photon_energy_ev": [0.5, 1.0, 1.5, 2.0, 2.5, 3.0, 3.5, 4.0, 4.5], "epsilon_2": [0.0, 0.016, 0.458, 1.142, 2.484, 4.268, 5.115, 5.489, 6.331]}, "notes_on_the_results": {"remarks": ["HSE06's highest filled and lowest empty levels at Γ, which may be a defect's, lie 1.23, 1.72, 1.43, 1.49 eV apart in the cells. It puts the six levels on each side of the gap 0.52 eV further apart, on average, than r²SCAN does.", "The cells' own indices are 2.642, 2.523, 2.512, 2.566, and those cells' mean density is 4.227 g/cm³."]}, "run_times": ["melt and quench on a learned NEP in LAMMPS, and an anneal on PET-MAD-S 1.6, 6 runs (100 atoms): 1,339 to 1,362 s each on 4 vCPUs (AMD EPYC).", "r²SCAN+rVV10 relaxation in VASP, 6 runs (100 atoms): 632 to 1,674 s each on 16 vCPUs (AMD EPYC, Intel Xeon).", "r²SCAN response to a field in VASP, 4 runs (100 atoms): 1,299 to 1,549 s each on 16 vCPUs (AMD EPYC).", "r²SCAN+rVV10 force constants in VASP, 4 runs (100 atoms): 442 to 627 s each on 16 vCPUs (AMD EPYC, Intel Xeon).", "r²SCAN+rVV10 elastic constants in VASP, 6 runs (100 atoms): 721 to 1,380 s each on 16 vCPUs (AMD EPYC, Intel Xeon).", "HSE06 levels in VASP, 4 runs (100 atoms): 138 to 206 s each on 16 vCPUs (AMD EPYC).", "r²SCAN optical spectrum in VASP, 4 runs (100 atoms): 346 to 585 s each on 16 vCPUs (AMD EPYC, Intel Xeon)."]}